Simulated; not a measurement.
{"formula": "CeCoH6", "space_group": "R-3m", "property": "refractive index and optical absorption", "method": {"name": "r²SCAN by independent particles, moved to HSE06's gap, without excitons, local fields, phonons or spin–orbit coupling", "program": "dft"}, "notes": ["Spin–orbit coupling, which is left out, splits a partly filled f shell, and may change the gap and this spectrum markedly.", "The onsets share the error of HSE06's gap. We have no test on such magnets, and in our tests on 44 magnetic insulators of 3d metals HSE06 missed the measured gap by 0.7 eV on average.", "Coordinates of k are in the reciprocal axes of the conventional cell.", "The remaining notes are on the crystal's structure and ground state.", "r²SCAN leaves the 4f electron of trivalent Ce at the Fermi level, which can make an insulator a metal. A partly filled 4f shell has several states in r²SCAN, and a calculation can end in one that is up to 0.1 eV per atom above the lowest.", "Beside the open 4f shell of trivalent Ce, Eu or Yb, the gap in r²SCAN usually opens at the 4f levels, and was 4 to 8 times too narrow in our tests on five oxides.", "r²SCAN can choose the wrong magnetic order, or give one to a crystal that really has none."], "caution": "Some of these results are doubtful; see the notes after them.", "structure": {"cell": {"a": 4.479, "c": 11.233}, "sites": [["Ce", "3a", 0, 0, 0], ["Co", "3b", 0, 0, 0.5], ["H", "18h", 0.1697, 0.8303, 0.2402]], "relaxed_in": "r²SCAN", "starting_structure": "a calculated one from the Alexandria database"}, "values": {"refractive_index_at_long_wavelengths": 2.35, "electronic_permittivity": 5.53, "refractive_index_at_589_nm": 2.46, "refractive_index_at_589_nm_by_polarisation": {"across c": 2.43, "along c": 2.51}, "birefringence_at_long_wavelengths": 0.046, "birefringence_at_589_nm": 0.078, "abbe_number": null, "onset_of_direct_absorption_at_1_per_μm_eV": 2.75, "onset_above_band_gap_eV": 0.4, "onset_of_direct_absorption_at_10_per_μm_eV": 3.19, "direct_absorption_at_589_nm_per_μm": 0, "efficiency_of_an_ideal_solar_cell_0.5_μm_thick_by_direct_absorption_percent": 6.4}, "ground_state": {"method": "r²SCAN", "program": "dft", "energy_above_hull_meV_per_atom": 0, "magnetic_order": "ferromagnetic", "kind_of_order_is_decided_in_this_method": false}, "notes_on_the_results": {"notes": ["The shift to HSE06's gap, of 2.25 eV, is probably set by d or f levels. It would then be false for the other transitions, and this spectrum far from the real one.", "Every transition is moved up by 2.25 eV, which makes the least direct gap 2.75 eV, as in HSE06. The band gap in HSE06 is 2.35 eV, and without phonons nothing is absorbed between the two.", "The transition across r²SCAN's least direct gap, at the zone-boundary point k = (0, 0.5, 1), is weak: its Kane energy 2|p|²/m is 0.04 eV, as a mean over polarisations (0.01 across c and 0.11 along c). The first transition at that point whose mean Kane energy is 1 eV or more lies 2.31 eV higher.", "Some polarisation reaches 1 per μm at 2.75 eV, and at 2.86 eV all of them do, a spread of 0.11 eV. By axis, it is first reached at 2.86 eV across c and 2.75 eV along c.", "Up to 10 eV, the mean ε₂, smoothed by 0.1 eV, has peaks of 1.3 at 3.2 eV, 7.4 at 6.5 eV and 6.3 at 9.1 eV.", "The mean index rises by 0.1119 from 656 to 486 nm, for an Abbe number of 13.0, which doesn't count, since the crystal absorbs at or near those wavelengths.", "Sunlight (AM1.5G) offers 8.1 mA/cm² above the band gap of 2.35 eV, of which a film 500 nm thick on a mirror, with no reflection at its front, absorbs 3.4 by direct transitions. With only the radiative loss of a perfect absorber with that gap, a film's efficiency would be 6.4%. With so indirect a gap a real film also absorbs with a phonon's help, as silicon does, and could be far more efficient. That is as uncertain as the absorption near the edge.", "The shift exceeds the gap that it corrects, so the strength of the absorption near the edge is uncertain. Where that absorption is strong, the index is uncertain too, even at long wavelengths. In a magnet one shift for all transitions is crude, and those within an ion's own shell, which colour many such crystals, are missing. r²SCAN misplaces the f levels of Ce, so the transitions from or to them are unreliable.", "If this gap lies between the filled and the empty d levels of Co, HSE06 may overstate it, since in pyrite it sets such levels over 1 eV farther apart than GW does (Zhang and Jiang, 2021, Front. Chem. 9, 747972). The onsets would then be too high, and the index too low.", "The remaining notes are on the crystal's structure and ground state.", "The magnetic order is undecided, since the lowest states are too close to rank with confidence.", "The gap depends on the order: in r²SCAN and on the same k-points, another state, with opposed spins and no net moment, has a gap that is 0.07 eV wider."], "on_the_method": {"known_error": "In our test on pyrite, in which so large a shift was set by d levels, this method put the edge of absorption over 1 eV too high."}}, "run_times": {"this_property": ["HSE06 single point with band energies (8 atoms, 5×5×5 k-mesh, bands at 3 k-points, spin-polarised): 45 s on 16 vCPUs (Intel Xeon).", "r²SCAN single point with independent-particle optics, 2 runs (8 atoms, 784 k-points, spin-polarised): 51 s (1 k-point for the optics, 27 empty bands) and 3.5 min (36 empty bands, k·p interpolation between the k-points) on 4 vCPUs (Intel Xeon).", "Together these used 29 vCPU-minutes."]}}